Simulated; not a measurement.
{"series": "Ions by the loss of NMe2 from Ti(NH2)₄₋ₙ(NMe2)ₙ, in the gas", "what_changes": "the number of NH2 ligands that NMe2 replaces, n", "about": "These values are gathered from the members' own records, and the series may have further members that aren't given here. A pair of members is compared in the methods that have both. The methods disagree on it if two put it in opposite orders, each by more than any stated margin, and it's otherwise too close to tell if one is within that margin. Signs are counted likewise. A percentage is null where the mean size is within the margin. Agreement between methods doesn't show that they're right.", "quantities": [{"quantity": "the threshold at 0 K of dissociative attachment, with the electron on what is lost, in eV", "methods_and_checks": ["A threshold is the least energy that an electron has to bring for the parts at rest, with no barrier or resonance calculated, and a negative one means that the step gives out energy. Single points in PySCF, in a triple-zeta basis with diffuse functions (quadruple zeta for CCSD(T)), on ωB97X-D3(BJ) structures, with a shared spin–orbit shift and, unless the value is vertical, zero-point energy. A member may never have been made. Each ion has the lowest form that any start reached. Other isomers weren't searched for, and may lie lower. Thresholds of attachment aren't checked against measurements."], "members": [{"member": "e⁻ + Ti(NH2)3(NMe2) → Ti(NH2)3 + NMe2⁻", "note": "ωB97M-V is 0.38 eV from CCSD(T) for this value, so the main value is unsure.", "ωB97M-V": 2.58, "PBE0-D3(BJ)": 2.67, "r²SCAN-D4": 2.79, "B2GP-PLYP-D3(BJ)": 2.92, "CCSD(T)": 2.96}, {"member": "e⁻ + Ti(NH2)2(NMe2)2 → Ti(NH2)2(NMe2) + NMe2⁻", "ωB97M-V": 2.63, "PBE0-D3(BJ)": 2.7, "r²SCAN-D4": 2.8, "B2GP-PLYP-D3(BJ)": 2.98}, {"member": "e⁻ + Ti(NMe2)4 → Ti(NMe2)3 + NMe2⁻", "ωB97M-V": 2.79, "PBE0-D3(BJ)": 2.86, "r²SCAN-D4": 2.93, "B2GP-PLYP-D3(BJ)": 3.17}], "agreement": {"margin": 0.05, "all methods": {"on_each_member's_sign": {"agree": 3, "disagree": 0}, "on_each_pair's_order": {"agree": 2, "disagree": 0, "too_close_to_tell": 1}}, "PBE0-D3(BJ) against ωB97M-V": {"on_each_member's_sign": {"agree": 3, "disagree": 0}, "on_each_pair's_order": {"agree": 2, "disagree": 0, "too_close_to_tell": 1}, "mean_difference": 0.0767, "mean_absolute_difference_as_percent_of_the_mean_size": 2.9, "mean_absolute_difference_in_changes_between_members_as_percent_of_their_mean_size": 9.5}, "r²SCAN-D4 against ωB97M-V": {"on_each_member's_sign": {"agree": 3, "disagree": 0}, "on_each_pair's_order": {"agree": 2, "disagree": 0, "too_close_to_tell": 1}, "mean_difference": 0.173, "mean_absolute_difference_as_percent_of_the_mean_size": 6.5, "mean_absolute_difference_in_changes_between_members_as_percent_of_their_mean_size": 33.3}, "B2GP-PLYP-D3(BJ) against ωB97M-V": {"on_each_member's_sign": {"agree": 3, "disagree": 0}, "on_each_pair's_order": {"agree": 2, "disagree": 0, "too_close_to_tell": 1}, "mean_difference": 0.357, "mean_absolute_difference_as_percent_of_the_mean_size": 13.4, "mean_absolute_difference_in_changes_between_members_as_percent_of_their_mean_size": 19.0}}}, {"quantity": "the threshold at 0 K of dissociative ionisation, in eV", "methods_and_checks": ["A threshold is the least energy that an electron has to bring for the parts at rest, with no barrier or resonance calculated, and a negative one means that the step gives out energy. Single points in PySCF, in a triple-zeta basis with diffuse functions (quadruple zeta for CCSD(T)), on ωB97X-D3(BJ) structures, with a shared spin–orbit shift and, unless the value is vertical, zero-point energy. A member may never have been made. Each ion has the lowest form that any start reached. Other isomers weren't searched for, and may lie lower. The check that follows covers only the members that are marked as within it. On 16 measured thresholds of dissociative ionisation (of halomethanes, three hydrides and three carbonyls), ωB97M-V is off by a mean of 0.25 eV (2.1%), which passes the limit of 3% that was set beforehand, as do its trends."], "members": [{"member": "e⁻ + Ti(NH2)3(NMe2) → Ti(NH2)3⁺ + NMe2 + 2 e⁻", "ωB97M-V": 9.53, "PBE0-D3(BJ)": 9.44, "r²SCAN-D4": 9.37, "B2GP-PLYP-D3(BJ)": 9.64, "CCSD(T)": 9.86}, {"member": "e⁻ + Ti(NH2)2(NMe2)2 → Ti(NH2)2(NMe2)⁺ + NMe2 + 2 e⁻", "ωB97M-V": 9.26, "PBE0-D3(BJ)": 9.14, "r²SCAN-D4": 9.08, "B2GP-PLYP-D3(BJ)": 9.31}, {"member": "e⁻ + Ti(NMe2)4 → Ti(NMe2)3⁺ + NMe2 + 2 e⁻", "ωB97M-V": 9.01, "PBE0-D3(BJ)": 8.86, "r²SCAN-D4": 8.73, "B2GP-PLYP-D3(BJ)": 8.93}], "agreement": {"margin": 0.05, "all methods": {"on_each_member's_sign": {"agree": 3, "disagree": 0}, "on_each_pair's_order": {"agree": 3, "disagree": 0}}, "PBE0-D3(BJ) against ωB97M-V": {"on_each_member's_sign": {"agree": 3, "disagree": 0}, "on_each_pair's_order": {"agree": 3, "disagree": 0}, "mean_difference": -0.12, "mean_absolute_difference_as_percent_of_the_mean_size": 1.3, "mean_absolute_difference_in_changes_between_members_as_percent_of_their_mean_size": 11.5}, "r²SCAN-D4 against ωB97M-V": {"on_each_member's_sign": {"agree": 3, "disagree": 0}, "on_each_pair's_order": {"agree": 3, "disagree": 0}, "mean_difference": -0.207, "mean_absolute_difference_as_percent_of_the_mean_size": 2.2, "mean_absolute_difference_in_changes_between_members_as_percent_of_their_mean_size": 23.1}, "B2GP-PLYP-D3(BJ) against ωB97M-V": {"on_each_member's_sign": {"agree": 3, "disagree": 0}, "on_each_pair's_order": {"agree": 3, "disagree": 0}, "mean_difference": 0.0267, "mean_absolute_difference_as_percent_of_the_mean_size": 0.9, "mean_absolute_difference_in_changes_between_members_as_percent_of_their_mean_size": 36.5}}}, {"quantity": "the threshold at 0 K of dissociative attachment, with the electron on what remains, in eV", "methods_and_checks": ["A threshold is the least energy that an electron has to bring for the parts at rest, with no barrier or resonance calculated, and a negative one means that the step gives out energy. Single points in PySCF, in a triple-zeta basis with diffuse functions (quadruple zeta for CCSD(T)), on ωB97X-D3(BJ) structures, with a shared spin–orbit shift and, unless the value is vertical, zero-point energy. A member may never have been made. Each ion has the lowest form that any start reached. Other isomers weren't searched for, and may lie lower. Thresholds of attachment aren't checked against measurements."], "members": [{"member": "e⁻ + Ti(NH2)3(NMe2) → Ti(NH2)3⁻ + NMe2", "note": "The methods disagree on the spin of Ti(NH2)3⁻: the triplet is lower in PBE0-D3(BJ) and B2GP-PLYP-D3(BJ), by up to 0.10 eV. The relaxed Ti(NH2)3⁻ is taken as the singlet in every method. ωB97M-V is 0.35 eV from CCSD(T) for this value, so the main value is unsure. Its own record has more doubts.", "ωB97M-V": 3.18, "PBE0-D3(BJ)": 3.28, "r²SCAN-D4": 3.33, "B2GP-PLYP-D3(BJ)": 3.6, "CCSD(T)": 3.53}, {"member": "e⁻ + Ti(NH2)2(NMe2)2 → Ti(NH2)2(NMe2)⁻ + NMe2", "note": "The methods disagree on the spin of Ti(NH2)2(NMe2)⁻: the triplet is lower in PBE0-D3(BJ) and B2GP-PLYP-D3(BJ), by up to 0.10 eV. The relaxed Ti(NH2)2(NMe2)⁻ is taken as the singlet in every method. In ωB97M-V, Ti(NH2)2(NMe2)⁻ is a mixture of spins (⟨S²⟩ is 0.36, against 0.00 for a pure singlet), and no energy is corrected for that.", "ωB97M-V": 3.17, "PBE0-D3(BJ)": 3.27, "r²SCAN-D4": 3.31, "B2GP-PLYP-D3(BJ)": 3.64}, {"member": "e⁻ + Ti(NMe2)4 → Ti(NMe2)3⁻ + NMe2", "note": "The singlet of Ti(NMe2)3⁻ lies too close to its triplet to be sure of its spin.", "ωB97M-V": 3.22, "PBE0-D3(BJ)": 3.18, "r²SCAN-D4": 3.32, "B2GP-PLYP-D3(BJ)": 3.68}], "agreement": {"margin": 0.05, "all methods": {"on_each_member's_sign": {"agree": 3, "disagree": 0}, "on_each_pair's_order": {"agree": 0, "disagree": 1, "too_close_to_tell": 2}}, "PBE0-D3(BJ) against ωB97M-V": {"on_each_member's_sign": {"agree": 3, "disagree": 0}, "on_each_pair's_order": {"agree": 0, "disagree": 0, "too_close_to_tell": 3}, "mean_difference": 0.0533, "mean_absolute_difference_as_percent_of_the_mean_size": 2.5, "mean_absolute_difference_in_changes_between_members_as_percent_of_their_mean_size": null}, "r²SCAN-D4 against ωB97M-V": {"on_each_member's_sign": {"agree": 3, "disagree": 0}, "on_each_pair's_order": {"agree": 0, "disagree": 0, "too_close_to_tell": 3}, "mean_difference": 0.13, "mean_absolute_difference_as_percent_of_the_mean_size": 4.1, "mean_absolute_difference_in_changes_between_members_as_percent_of_their_mean_size": null}, "B2GP-PLYP-D3(BJ) against ωB97M-V": {"on_each_member's_sign": {"agree": 3, "disagree": 0}, "on_each_pair's_order": {"agree": 0, "disagree": 0, "too_close_to_tell": 3}, "mean_difference": 0.45, "mean_absolute_difference_as_percent_of_the_mean_size": 14.1, "mean_absolute_difference_in_changes_between_members_as_percent_of_their_mean_size": null}}}]}